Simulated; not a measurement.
{"formula": "LaF3", "space_group": "P-3c1", "property": "barrier to an ion's migration", "of": {"ion": "F", "charge": -1, "mechanism": "interstitial", "path": "the easiest"}, "method": {"name": "HSE06 in a supercell, on paths from nudged elastic bands in the learned potential PET-MAD", "program": "The DFT code, with UPET 0.3.1 and ASE 3.30 for the paths", "known_error": "In our tests on 21 barriers of charged defects in insulators, nearly all of them vacancies, HSE06 missed the measured one by 0.16 eV on average and was too low in 17, where r²SCAN missed by 0.13 eV."}, "notes": ["The barrier is the least energy, above the lowest form of one isolated interstitial, at which the hops that were found join into an endless path. The energy to make the interstitial, its binding to other defects, and zero-point motion are left out.", "The potential's own figures, the hops' lengths and the size corrections come from structures that the learned potential PET-MAD relaxed and DFT didn't. The potential was trained on r²SCAN, and has no notion of charge.", "Each energy has its own size correction, for the strain between the defect and its periodic copies, which the potential finds in a cell of 288 atoms.", "HSE06 samples the supercell's whole zone with one special k-point.", "An element's sites are numbered in the order in which the structure lists them.", "The search follows a limited number of forms and hops, and can miss a lower path.", "Fixed settings of the search for hops, unless a run says otherwise: BFGS relaxes the defect's forms to 0.015 eV/Å or for 150 steps, whichever comes first. Each hop is first relaxed halfway along, in up to 5 of the roomiest ways past the atoms in between. Only hops that may bear on a barrier, and a few more, get a band, by one of those ways. Another way gets one only if its middle lies below that band's top, so a lower way can be missed. A band starts with 5 to 9 images between its ends, and has springs of 1 eV/Å² and the improved tangent. FIRE moves it to 0.3 eV/Å or for 25 steps, and then, with its top image climbing and looser limits for the others, to 0.04 eV/Å or for 80 steps. A band that passes a resting place is split there. A top image that hasn't settled is then moved on its own, by BFGS. A hop is given up if its ends relax to other places, if over 0.12 eV/Å is left on its top image, or if an atom jumps over 2.2 Å between images. In a larger cell BFGS relaxes each form and saddle to 0.01 eV/Å or for 110 steps, with a saddle kept from moving along its unstable mode, or along its band if none is found. It counts as lost there if its fastest atom's distance to one of its 4 nearest neighbours changes by over 0.3 Å. Any band still running 120 minutes into the search is stopped, and so is any relaxation at 180 minutes.", "Fixed settings of the denser bands in PET-MAD: up to 12 hops that still have no saddle, and may decide the easiest path or the barrier that was asked for, get such bands from two starts, and keep the lower. Those have 7 to 35 images between their ends, whatever number the run has set, and springs of 5 eV/Å². FIRE moves them whole for up to 250 steps, and only then do their top images climb, by BFGS. They are given up 220 minutes into the search, and in this potential the search's other two limits on time are 180 minutes longer than usual.", "Fixed settings of DFT's correction of a hop: it takes up to 10 quasi-Newton steps, which start from the potential's force constants and move no atom over 0.2 Å. They end once the next is predicted to change the energy by under 0.02 eV, or 0.06 after the last that is allowed, and that change is added. A saddle whose first forces reach 0.15 eV/Å (rms) is also tested by a step off it, if any step is left. HSE06 takes its own such steps after the semilocal functional's, from that one's geometry and force constants wherever it has settled the cell.", "The remaining notes are on the crystal's structure and ground state.", "The gap of a halide in r²SCAN is typically 25 to 35% too narrow, by our tests."], "structure": {"cell": {"a": 7.184, "c": 7.35}, "sites": [["La", "6f", 0.3419, 0, 0.25], ["F", "2a", 0, 0, 0.25], ["F", "4d", "1/3", "2/3", 0.1828], ["F", "12g", 0.0562, 0.3678, 0.9187]], "relaxed_in": "r²SCAN", "starting_structure": "a measured one from the Crystallography Open Database"}, "values": {"barrier_eV": 0.07, "path_crosses_the_crystal": "in the ab plane", "hops_calculated_in_DFT": [{"between": "form A and form A", "atoms_move_in_step": false, "atoms_move_by_Å": [1.7, 1.45, 1.45, 0.77, 0.77], "saddle_above_the_lowest_form_eV": 0.06}, {"between": "form A and form B", "atoms_move_by_Å": [1.11, 1.09], "saddle_above_the_lowest_form_eV": 0.07}, {"between": "form C and form C", "atoms_move_by_Å": [2.02, 1.66], "saddle_above_the_lowest_form_eV": 0.15}], "energy_above_the_lowest_form_eV": {"form D": 0.0, "form E": 0.01, "form C": 0.01, "form A": 0.02, "form B": 0.07}, "size_correction_in_the_barrier_eV": 0.05, "by_the_learned_potential_alone": {"barrier_eV": 0.07, "energies_along_the_limiting_hop_without_size_correction_eV": [0.0, 0.03, 0.07, 0.08, 0.07, 0.05, 0.02], "limiting_hop_bows_by_Å": 0.0}}, "ground_state": {"method": "r²SCAN", "program": "dft", "energy_above_hull_meV_per_atom": 0, "magnetic_order": "none"}, "notes_on_the_results": {"notes": ["The supercell has 72 atoms and repeats every 10.3 Å, with the crystal's lattice held. The interstitial is made by adding F⁻, against a uniform background charge, so no polaron goes with it. The lattice is r²SCAN's, and HSE06's own could give another barrier. The potential has no notion of charge, so its own energies may be those of another charge.", "As the potential relaxes it, without DFT, the interstitial can rest in several forms. Form A is spread out, with 3 F atoms off their sites in place of 2, whose sites span 2.76 Å. Form B, which is 0.05 eV higher, is a pair of F atoms 2.34 Å apart, in place of one on a site of F1. Form C, which is 0.01 eV lower, is at (0.67, 0.33, 0.09), with 3 La at 2.57 Å and 4 F at 2.34 to 2.56 Å. Form D, which is 0.01 eV lower, is a pair of F atoms 2.36 Å apart, in place of one on a site of F3. Form E, which is 0.01 eV higher, is spread out, with 3 F atoms off their sites in place of 2, whose sites span 2.84 Å.", "The limiting hop runs uphill nearly all the way, so the barrier is the interstitial's own energy at its upper end, from which it has next to no barrier against falling back.", "Where the potential has the limiting hop's saddle, the F that moves farthest has 3 La at 2.39 to 2.50 Å and 6 F at 2.41 to 2.81 Å (of the other atoms the nearest is F, at 2.84 Å). If its nearest La at the saddle had stayed where they are in the perfect crystal, they would be 2.37 to 2.59 Å away.", "For comparison, r²SCAN by the DFT code puts the limiting saddle 0.04 eV above the same form of the interstitial, with the same correction for the cell's size, where HSE06 has 0.04.", "On the interstitial as r²SCAN had relaxed it, HSE06 found forces of 0.06 eV/Å (rms), and took 1 step, which moved atoms by up to 0.05 Å. On the saddle as r²SCAN had relaxed it, HSE06 found forces of 0.06 eV/Å (rms), and took 1 step, which moved atoms by up to 0.05 Å.", "Of 55 candidate hops, the potential has a finished band for 25. The search dropped 24 of the 55 beforehand, for lying over about 5 eV halfway or for sliding to another resting place. With no correction for the cell's size, it has the limiting hop's top at 0.08 eV. The lowest hops that this calculation left to the potential are one from form C to form E, in which 2 atoms move, but not in step, by 1.06 and 0.77 Å, with its top at 0.07 eV; one from form D to form C, in which 2 atoms move together, by 1.20 and 0.85 Å, at 0.09 eV; one from form A to form B, in which 4 atoms move together, by 1.54, 1.17, 1.11 and 0.77 Å, at 0.16 eV. Those with no finished band include one from form D to form E, of 0.77 Å along c, whose roughly relaxed middle lies at 0.09 eV.", "In the supercell the potential has 0.07 eV for the saddle that limits its own easiest path, and on the same structures, with no atom moved, a second potential, PET-OMat, has 0.06 eV."]}, "run_times": {"this_property": ["HSE06 single point (24 atoms, 18 k-points): 15 s on 16 vCPUs (AMD EPYC).", "r²SCAN single point (24 atoms, 18 k-points): 5 s on 4 vCPUs (AMD EPYC).", "The learned potential PET-MAD, relaxations and nudged elastic bands for an interstitial's hops, then single points of the smaller cell in PET-OMat (73 atoms, at least 25 paths, minima and saddles relaxed again with 289 atoms): 35 min on 16 vCPUs (AMD EPYC).", "The learned potential PET-MAD, finite-difference Hessian to precondition DFT's steps, 8 runs (73 atoms): 49 to 62 s each on 4 vCPUs (AMD EPYC), summing to 7.7 min.", "r²SCAN single point, 16 runs (73 atoms, 1 k-point, charged cell): 11 to 30 s each on 4 vCPUs, summing to 4.7 min.", "HSE06 single point, 16 runs (73 atoms, 1 k-point, charged cell): 32 to 96 s each on 16 vCPUs (Intel Xeon), summing to 16 min.", "Together these used 15 vCPU-hours."]}}